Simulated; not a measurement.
{"material": "amorphous Hf₈₆Ta₁₄ oxide", "family": "amorphous high-κ oxides", "design": {"base": "Hf", "second": "Ta", "second_percent": 14, "third": null, "third_percent": 0, "fourth": null, "fourth_percent": 0, "nitrogen": 0}, "nominal_atomic_percent": {"Hf": 28.01, "O": 67.43, "Ta": 4.56}, "method": "One cell of this glass, which learned potentials quenched from the melt and DFT then relaxed. One cell's values scatter about the glass's. Springs kept the hot anions from pairing. So fast a quench leaves more disorder than a real glass has, and the composition may really crystallise or unmix. VASP then calculated the cells in r²SCAN+rVV10 at one k-point, without spin. A cell counts as relaxed if no force is over 0.15 eV/Å. A learned potential proposes how the ions follow a strain or a field, and directions in which it slides are pinned. That can leave one cell's modulus a fifth too high. The moduli are Voigt's averages, an upper bound. Neighbours are counted within 1.32 times the cation's usual distance to its three nearest anions, and their means are over the cations. The mean bond length averages each kind of bond's median. The formation energy is from the elements' crystals and molecules, whose runs had their own cutoff and k-meshes, with no correction. The electrons' responses are plain r²SCAN's. The spectrum is of independent electrons on a finer mesh, with the empty bands raised by HSE06's shift. Tauc's line is fitted where α is 30,000 to 200,000 per cm, and no gap is given where it ends well below the cells' lowest transitions. The index is at 633 nm, from ε∞ in a finite field, with that spectrum's dispersion.", "check_against_measurements": {"summary": "Against measurements on dense films and bulk glasses of oxides and oxynitrides, this method's mean error, and its root-mean-square error in a change, were: density 1% low and 5% (45 cases); Young's modulus 18% low and 21% (29 cases); index 1% high and 3% (34 cases); dielectric constant κ 3% low and 37% (76 cases); Tauc gap 13% low and 23% (31 cases, and 1 with no value). Over amorphous materials of all sorts, they were 1% high and 2% for 50 bond lengths, and 1% high and 13% for 53 coordination numbers. No formation energy or thermal conductivity was compared.", "properties": {"density": {"bar": "met", "least_change_taken_as_resolved": "12%"}, "Young's modulus": {"bar": "missed, with an error in a change of 21% (23% among films), against a bar of 11% and 64% for predicting no change", "least_change_taken_as_resolved": "26%"}, "refractive index": {"bar": "missed, with an error in a change of 4.1% among films, against a bar of 3.5% and 19% for predicting no change", "least_change_taken_as_resolved": "7%"}, "dielectric constant κ": {"bar": "missed, with an error in a change of 37% (45% among films), against a bar of 15% and 90% for predicting no change", "least_change_taken_as_resolved": "57%"}, "Tauc gap": {"bar": "missed, with an error in a change of 23%, against a bar of 9% and 39% for predicting no change", "least_change_taken_as_resolved": "26%"}, "mean bond length": {"bar": "missed, with an error in a change of 2.7% among films, against a bar of 2% and 22% for predicting no change", "least_change_taken_as_resolved": "4%"}, "mean coordination number": {"bar": "missed, with an error in a change of 13% (15% among films), against a bar of 10% and 69% for predicting no change", "least_change_taken_as_resolved": "17%"}}}, "atoms_in_the_cell": {"Hf": 28, "O": 66, "Ta": 4}, "density_g_per_cm3": 9.083, "youngs_modulus_gpa": 126.172, "mean_coordination": 6.344, "mean_bond_length_angstrom": 2.091, "formation_energy_ev_per_atom": -3.631, "bulk_modulus_gpa": 137.072, "shear_modulus_gpa": 46.849, "failures": [], "structure_from_the_learned_potential": {"cubic_cell_side_angstrom": 10.772, "positions_angstrom": {"Hf": [[10.746, 7.53, 9.799], [4.646, 10.324, 0.045], [0.298, 4.38, 8.266], [8.486, 10.059, 7.27], [2.836, 3.955, 6.08], [3.072, 8.247, 5.185], [8.701, 2.875, 2.566], [2.561, 5.228, 0.194], [5.459, 6.487, 10.682], [7.546, 8.771, 0.179], [10.091, 10.63, 4.419], [2.555, 0.505, 4.674], [4.881, 0.755, 6.995], [1.286, 9.88, 7.746], [5.181, 2.275, 4.092], [2.661, 6.742, 8.003], [0.96, 5.539, 3.024], [1.467, 2.478, 2.54], [4.903, 5.436, 3.319], [10.611, 7.204, 5.757], [5.536, 2.861, 0.491], [5.745, 8.591, 7.995], [7.899, 1.206, 10.068], [5.557, 4.188, 8.467], [1.8, 8.685, 2.061], [8.198, 2.59, 6.543], [8.186, 6.165, 7.938], [8.546, 5.483, 0.37]], "O": [[1.359, 7.367, 4.178], [6.392, 10.166, 6.816], [2.264, 4.238, 1.901], [7.152, 6.916, 0.995], [4.54, 4.121, 4.804], [3.922, 5.023, 7.458], [9.893, 1.107, 10.369], [6.595, 6.226, 3.98], [9.197, 4.835, 9.311], [0.214, 9.708, 2.808], [8.282, 4.917, 2.33], [5.654, 8.464, 10.075], [10.229, 6.773, 7.828], [6.403, 4.704, 10.461], [1.273, 1.048, 1.195], [3.933, 6.828, 4.236], [7.187, 4.313, 7.338], [8.133, 9.907, 3.731], [6.17, 0.896, 0.782], [8.64, 7.376, 9.832], [4.245, 2.43, 8.085], [1.865, 6.754, 1.571], [1.756, 8.361, 9.014], [3.302, 1.815, 3.178], [9.979, 6.284, 3.88], [8.321, 1.289, 8.086], [4.347, 5.876, 1.421], [8.923, 0.793, 5.763], [1.611, 8.038, 6.594], [5.401, 3.537, 2.415], [9.838, 3.607, 6.97], [0.858, 1.472, 4.176], [9.723, 1.144, 2.593], [1.77, 3.031, 7.609], [3.656, 6.572, 9.776], [9.689, 8.931, 5.676], [3.592, 1.92, 5.685], [6.185, 2.026, 5.966], [7.089, 1.761, 3.195], [1.441, 5.457, 6.843], [6.155, 6.353, 8.608], [6.002, 9.344, 1.555], [1.989, 0.635, 8.845], [8.697, 6.168, 5.952], [8.418, 10.326, 1.076], [10.286, 6.287, 0.706], [5.294, 0.154, 3.9], [6.37, 2.443, 9.397], [1.255, 5.913, 9.48], [0.959, 10.494, 5.807], [7.647, 8.12, 7.449], [1.422, 3.505, 10.055], [3.501, 10.176, 6.206], [10.209, 9.609, 8.322], [3.863, 1.5, 10.729], [4.689, 10.351, 8.751], [7.56, 10.027, 9.342], [2.845, 9.535, 3.639], [10.598, 3.768, 2.602], [1.783, 4.413, 4.433], [0.248, 9.092, 0.396], [4.187, 7.768, 7.018], [7.976, 2.851, 0.717], [8.268, 3.631, 4.586], [3.13, 9.452, 0.851], [4.008, 3.918, 10.181]], "Ta": [[8.26, 5.478, 4.216], [6.781, 10.646, 2.778], [10.433, 0.07, 1.048], [2.713, 2.288, 9.294]]}}, "structure_relaxed_by_dft": {"cubic_cell_side_angstrom": 10.741, "positions_angstrom": {"Hf": [[10.725, 7.516, 9.77], [4.643, 10.297, 0.036], [0.287, 4.389, 8.232], [8.464, 10.023, 7.245], [2.811, 3.941, 6.029], [3.055, 8.227, 5.164], [8.66, 2.869, 2.581], [2.552, 5.23, 0.179], [5.449, 6.48, 10.649], [7.549, 8.738, 0.186], [10.079, 10.591, 4.424], [2.564, 0.506, 4.658], [4.869, 0.75, 6.979], [1.282, 9.843, 7.732], [5.179, 2.277, 4.094], [2.666, 6.711, 7.956], [0.928, 5.55, 2.97], [1.464, 2.509, 2.572], [4.893, 5.425, 3.296], [10.594, 7.151, 5.745], [5.515, 2.85, 0.493], [5.743, 8.553, 7.964], [7.877, 1.203, 10.045], [5.526, 4.178, 8.438], [1.783, 8.675, 2.043], [8.18, 2.581, 6.523], [8.162, 6.136, 7.921], [8.512, 5.42, 0.376]], "O": [[1.338, 7.343, 4.153], [6.39, 10.134, 6.792], [2.254, 4.251, 1.887], [7.141, 6.882, 0.995], [4.523, 4.117, 4.787], [3.898, 5.007, 7.417], [9.871, 1.127, 10.339], [6.562, 6.257, 3.968], [9.177, 4.792, 9.282], [0.193, 9.678, 2.8], [8.233, 4.899, 2.334], [5.663, 8.444, 10.043], [10.212, 6.706, 7.818], [6.38, 4.69, 10.419], [1.274, 1.063, 1.225], [3.877, 6.779, 4.216], [7.174, 4.29, 7.332], [8.105, 9.848, 3.738], [6.161, 0.887, 0.785], [8.622, 7.332, 9.806], [4.24, 2.425, 8.065], [1.863, 6.758, 1.53], [1.768, 8.336, 8.99], [3.299, 1.833, 3.18], [9.933, 6.278, 3.859], [8.31, 1.284, 8.066], [4.327, 5.858, 1.407], [8.892, 0.791, 5.74], [1.604, 8.013, 6.579], [5.416, 3.537, 2.416], [9.821, 3.612, 6.913], [0.852, 1.461, 4.181], [9.688, 1.146, 2.609], [1.771, 3.044, 7.591], [3.657, 6.554, 9.728], [9.682, 8.899, 5.681], [3.588, 1.922, 5.683], [6.173, 2.032, 5.962], [7.06, 1.736, 3.189], [1.429, 5.46, 6.77], [6.132, 6.34, 8.576], [5.981, 9.303, 1.549], [1.987, 0.633, 8.818], [8.679, 6.145, 5.946], [8.393, 10.311, 1.09], [10.262, 6.237, 0.725], [5.251, 0.151, 3.921], [6.341, 2.426, 9.373], [1.261, 5.904, 9.43], [0.971, 10.457, 5.798], [7.644, 8.089, 7.427], [1.411, 3.509, 10.038], [3.494, 10.141, 6.187], [10.18, 9.537, 8.326], [3.86, 1.496, 10.711], [4.689, 10.315, 8.716], [7.549, 9.991, 9.319], [2.827, 9.509, 3.617], [10.544, 3.766, 2.578], [1.738, 4.352, 4.377], [0.25, 9.072, 0.402], [4.182, 7.746, 6.974], [7.952, 2.868, 0.714], [8.213, 3.623, 4.579], [3.127, 9.424, 0.837], [3.996, 3.904, 10.14]], "Ta": [[8.218, 5.482, 4.208], [6.747, 10.592, 2.793], [10.399, 0.091, 1.06], [2.703, 2.296, 9.269]]}}, "run_times": ["melt and quench on the learned potential PET-MAD-S 1.6 (with VASP's single points, to correct its pressure), 5 runs (98 atoms): 3,164 to 7,635 s each on 4 vCPUs (AMD EPYC, Intel Xeon).", "r²SCAN+rVV10 relaxation in VASP, 6 runs (98 to 102 atoms): 410 to 1,609 s each on 16 vCPUs (AMD EPYC, Intel Xeon).", "r²SCAN response to a field in VASP, 4 runs (98 to 102 atoms): 1,669 to 2,129 s each on 16 vCPUs (AMD EPYC).", "r²SCAN+rVV10 force constants in VASP, 4 runs (98 to 102 atoms): 548 to 684 s each on 16 vCPUs (AMD EPYC, Intel Xeon).", "r²SCAN+rVV10 elastic constants in VASP, 6 runs (98 to 102 atoms): 1,200 to 2,119 s each on 16 vCPUs (AMD EPYC, Intel Xeon).", "HSE06 levels in VASP, 4 runs (98 to 102 atoms): 203 to 363 s each on 16 vCPUs (AMD EPYC, Intel Xeon).", "r²SCAN optical spectrum in VASP, 4 runs (98 to 102 atoms): 509 to 821 s each on 16 vCPUs (AMD EPYC, Intel Xeon).", "melt and quench on the learned potential PET-MAD-S 1.6 (102 atoms): 5,994 s on 4 vCPUs (AMD EPYC)."]}